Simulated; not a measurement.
{"material": "amorphous SiO₂/largely crystalline HfO₂ with an oxide layer of 75% Lu and 25% Ti", "family": "dipole layers between amorphous silica and largely crystalline hafnia", "design": {"dopant": "Lu", "codopant": "Ti", "share": 25}, "added_cations_1e14_per_cm2": {"Lu": 5.44, "Ti": 1.81}, "method": "Learned potentials made this structure. NEP89 quenched the two films, and PET-MAD relaxed them, and then, with every mass set to 25 u, melted the middle of the stack at 5000 K, held it at 3200 K for 4.5 ps, cooled it to 1400 K in 9 ps and then to 100 K, and relaxed it. r²SCAN at 500 eV (PAW, Γ point, dipole correction) then relaxed it for up to 12 steps, towards 0.12 eV/Å. Atoms tagged 0 stayed where the potentials put them, and those tagged 2 moved as one body. The undoped stacks' and crystalline oxides' values were calculated beforehand in the DFT code, with the same PAW files. A threshold shift is the vacuum step of a blank, which is the same stack with a layer of HfO₂, less this stack's.", "check_against_measurements": "This method missed its check: for six elements, differences between mean shifts were 0.32 V off, where 0.25 was allowed and predicting no change gives 0.44. That supports a large change's direction, and not its size. The other quantities are unchecked. No measured shift was compared for Lu. Measured with Ti alone, in other stacks: about +0.25 V for 1 nm of its oxide (Maeng et al., Applied Physics Letters 96, 082905, 2010).", "limits": "There is no silicon channel, gate metal or fixed charge, and the layer was put at the interface by hand. The potentials have no explicit long-range electrostatics. PET-MAD's energies favour large dipoles more than r²SCAN's do, so it probably exaggerates differences between layers. The slab's free faces can set its gap. The melt's height is fixed by an assumed volume for each oxide, which the added thickness mostly repeats.", "note": "This is one small glass. Its step scatters from glass to glass by 0.6 to 1.2 V, depending on the layer, so only the mean of many is a prediction. A state's shares are as the DFT code divides it among the atoms, and another division would give other shares.", "zero_of_the_shifts": "The blank only adds HfO₂ to HfO₂, which should shift nothing, yet its vacuum step lies 0.26 ± 0.05 V from that of the stack with no layer, for an unknown cause. So the zero of these shifts is unsure by about that much, and those from the blank were mostly more negative than the measured ones. This layer's mean shift is negative from the blank and positive from the stack with no layer, so the calculation doesn't show which way it moves a threshold.", "threshold_shift_of_all_cells_V": {"mean": -0.221, "standard_error": 0.071, "cells": 128, "mean_from_the_stack_with_no_layer": 0.044}, "r2SCAN": {"vacuum_step_hafnia_less_silica_eV": -0.277, "slab_gap_eV": 2.816, "highest_filled_state_shares": {"O": 0.95, "Si": 0.0, "Hf": 0.05, "Ti": 0.0, "Lu": 0.0}, "lowest_empty_state_shares": {"O": 0.21, "Si": 0.0, "Hf": 0.04, "Ti": 0.73, "Lu": 0.01}, "threshold_shift_V": -1.578, "largest_force_left_eV_per_angstrom": 0.091, "dopants": {"Lu": {"effective_coordination_number": 5.78, "oxygen_bond_angstrom": 2.243, "share_of_its_oxygens_on_Si": 0.4, "share_of_its_oxygens_on_Hf": 0.67}, "Ti": {"effective_coordination_number": 4.78, "oxygen_bond_angstrom": 1.909, "share_of_its_oxygens_on_Si": 0.45, "share_of_its_oxygens_on_Hf": 0.55}}, "Si_O_Si_bridges": 42, "oxygens_on_one_Si": 13, "O_O_bonds": 0}, "structure_from_the_learned_potentials": {"cell_angstrom": [10.5, 10.5, 29.0], "elements": "O O O O O O O O O O Si O O Si O Si O Si Si Si O O Si O Si Si O O O O O O O O O Si Si Si Si O O O O Si Si Si Si O O O O O O Si O Si Si Si O Si Si O O O Si O O O O O O O Hf O O Hf O O O Hf Hf O Hf O Hf Hf Hf Hf O Hf O O Hf O O O Hf Hf Hf O O O O O O O O O O O O Hf Hf O Hf Hf O O O Hf O O Hf O O O O O Hf O O O O O O Hf O O Hf O O O O Hf O O Ti Lu O O Lu O O O Lu O Lu O O O O Lu Lu O Ti", "tags": "000000101001100110010111001110000001011111110011010100101011101010111111111211222211112211212122112222211112221211221211111121212122122122112222111111111111111111111", "positions_angstrom": [[5.554, 1.892, 6.213], [6.562, 4.452, 5.704], [10.26, 9.547, 7.65], [0.335, 1.472, 8.769], [4.855, 10.169, 7.577], [3.696, 0.195, 5.236], [8.208, 6.346, 11.448], [0.95, 10.071, 5.323], [1.978, 8.174, 11.937], [6.982, 8.707, 7.678], [5.445, 3.518, 6.507], [1.62, 5.196, 14.985], [4.641, 0.743, 11.341], [2.313, 3.588, 6.14], [0.058, 5.784, 7.916], [4.305, 6.312, 9.394], [1.395, 3.371, 12.453], [0.138, 5.9, 6.301], [1.889, 1.726, 8.372], [3.435, 7.469, 12.227], [4.656, 7.613, 8.482], [2.937, 5.615, 8.721], [0.226, 6.198, 14.314], [7.903, 4.104, 9.98], [2.177, 0.62, 5.696], [10.296, 10.442, 8.978], [4.057, 3.041, 11.917], [3.277, 9.361, 10.07], [7.174, 4.773, 15.905], [8.821, 9.131, 5.619], [3.919, 3.954, 6.049], [5.776, 3.847, 8.097], [0.394, 7.495, 5.951], [2.238, 0.575, 7.305], [6.264, 9.827, 5.437], [4.602, 9.663, 10.971], [7.304, 8.705, 6.064], [3.298, 1.756, 11.272], [1.319, 5.904, 9.048], [0.7, 5.863, 12.771], [8.898, 0.029, 9.811], [8.955, 8.926, 11.947], [1.006, 7.618, 14.818], [0.547, 4.57, 11.83], [7.601, 5.665, 6.147], [6.919, 4.729, 8.901], [8.753, 0.01, 11.462], [4.498, 8.744, 12.313], [7.612, 5.646, 7.769], [5.755, 5.603, 9.697], [9.173, 5.46, 5.7], [7.368, 0.62, 11.951], [2.057, 3.175, 7.688], [10.387, 9.056, 6.107], [0.78, 9.839, 10.112], [5.102, 0.3, 6.093], [0.73, 9.214, 15.353], [5.566, 8.991, 8.443], [0.844, 4.953, 10.288], [1.822, 8.685, 10.401], [8.066, 4.735, 11.468], [7.103, 7.134, 5.61], [3.804, 6.645, 10.894], [1.957, 2.213, 5.274], [8.386, 7.547, 12.573], [1.336, 4.87, 5.79], [5.853, 9.373, 9.99], [4.388, 8.287, 15.453], [9.465, 4.134, 12.072], [1.345, 7.468, 9.456], [2.801, 1.802, 9.726], [7.026, 4.07, 12.519], [3.612, 2.706, 18.567], [7.468, 2.114, 14.648], [2.983, 0.751, 18.291], [1.299, 7.2, 22.231], [0.338, 10.206, 19.084], [6.855, 10.276, 15.149], [8.299, 5.834, 23.707], [10.049, 4.535, 23.336], [4.801, 1.951, 22.234], [4.801, 5.832, 23.703], [5.482, 5.046, 17.218], [7.478, 7.558, 16.205], [3.014, 6.716, 15.509], [9.88, 5.739, 19.657], [6.547, 9.784, 23.333], [6.552, 4.538, 23.334], [0.495, 10.445, 14.361], [6.598, 0.793, 19.137], [6.548, 8.311, 21.941], [9.879, 3.891, 19.115], [1.298, 1.949, 22.235], [4.118, 4.736, 18.88], [1.298, 8.64, 23.756], [8.297, 0.582, 23.711], [2.138, 0.003, 19.844], [10.075, 1.889, 19.102], [10.047, 9.786, 23.334], [3.05, 3.061, 21.95], [10.049, 3.061, 21.948], [8.296, 8.641, 23.753], [4.802, 3.391, 23.76], [3.469, 6.494, 13.476], [2.726, 8.696, 19.11], [7.218, 5.754, 18.2], [1.164, 6.722, 19.896], [4.796, 0.582, 23.706], [10.049, 8.311, 21.944], [3.049, 8.312, 21.944], [7.601, 1.386, 17.382], [8.298, 7.199, 22.229], [6.532, 7.409, 19.347], [2.31, 6.772, 17.406], [4.798, 7.2, 22.229], [3.05, 4.535, 23.336], [1.394, 1.956, 20.084], [1.3, 5.83, 23.704], [9.936, 9.259, 16.331], [6.3, 8.468, 14.906], [9.794, 5.215, 15.438], [9.26, 6.939, 13.815], [0.862, 3.394, 16.011], [2.04, 2.413, 14.817], [8.3, 3.392, 23.761], [6.683, 9.318, 19.109], [10.046, 5.782, 21.748], [4.858, 2.272, 14.443], [8.299, 1.949, 22.236], [2.085, 3.441, 17.55], [1.298, 3.389, 23.764], [3.042, 0.533, 21.75], [8.379, 7.041, 20.136], [3.049, 5.784, 21.75], [10.045, 0.533, 21.751], [3.18, 6.507, 19.245], [4.799, 8.64, 23.757], [6.546, 0.534, 21.75], [5.994, 1.559, 15.982], [4.962, 1.812, 19.935], [1.296, 0.581, 23.708], [6.551, 5.784, 21.746], [6.552, 3.062, 21.947], [3.048, 9.787, 23.334], [9.953, 0.944, 12.138], [10.292, 1.934, 17.104], [0.777, 1.527, 13.235], [3.333, 3.776, 13.867], [6.924, 7.78, 13.208], [8.286, 1.613, 19.991], [3.889, 9.292, 17.379], [1.987, 9.268, 16.376], [4.768, 7.266, 20.218], [5.305, 0.29, 17.384], [8.369, 3.907, 14.282], [5.134, 3.001, 17.271], [9.02, 0.808, 15.728], [4.959, 7.037, 17.81], [9.777, 6.621, 17.808], [10.018, 2.527, 14.54], [4.267, 5.177, 15.634], [6.058, 2.071, 12.666], [0.661, 8.332, 18.03], [2.249, 1.004, 12.252], [8.336, 6.09, 16.677]]}, "structure_after_r2SCAN": {"cell_angstrom": [10.5, 10.5, 29.0], "elements": "O O O O O O O O O O Si O O Si O Si O Si Si Si O O Si O Si Si O O O O O O O O O Si Si Si Si O O O O Si Si Si Si O O O O O O Si O Si Si Si O Si Si O O O Si O O O O O O O Hf O O Hf O O O Hf Hf O Hf O Hf Hf Hf Hf O Hf O O Hf O O O Hf Hf Hf O O O O O O O O O O O O Hf Hf O Hf Hf O O O Hf O O Hf O O O O O Hf O O O O O O Hf O O Hf O O O O Hf O O Ti Lu O O Lu O O O Lu O Lu O O O O Lu Lu O Ti", "tags": "000000101001100110010111001110000001011111110011010100101011101010111111111211222211112211212122112222211112221211221211111121212122122122112222111111111111111111111", "positions_angstrom": [[5.554, 1.892, 6.213], [6.562, 4.452, 5.704], [10.26, 9.547, 7.65], [0.335, 1.472, 8.769], [4.855, 10.169, 7.577], [3.696, 0.195, 5.236], [8.233, 6.377, 11.356], [0.95, 10.071, 5.323], [1.98, 8.182, 11.916], [6.982, 8.707, 7.678], [5.445, 3.518, 6.507], [1.553, 5.238, 14.917], [4.637, 0.747, 11.356], [2.313, 3.588, 6.14], [0.058, 5.784, 7.916], [4.308, 6.308, 9.385], [1.391, 3.411, 12.41], [0.138, 5.9, 6.301], [1.889, 1.726, 8.372], [3.426, 7.464, 12.208], [4.656, 7.613, 8.482], [2.948, 5.613, 8.699], [0.184, 6.23, 14.254], [7.915, 4.09, 9.953], [2.177, 0.62, 5.696], [10.296, 10.442, 8.978], [4.055, 3.072, 11.863], [3.281, 9.378, 10.066], [7.112, 4.807, 15.852], [8.821, 9.131, 5.619], [3.919, 3.954, 6.049], [5.776, 3.847, 8.097], [0.394, 7.495, 5.951], [2.238, 0.575, 7.305], [6.264, 9.827, 5.437], [4.603, 9.672, 10.97], [7.304, 8.705, 6.064], [3.299, 1.769, 11.258], [1.332, 5.914, 9.029], [0.669, 5.912, 12.706], [8.883, 0.045, 9.774], [8.953, 8.968, 11.908], [0.962, 7.66, 14.74], [0.534, 4.604, 11.795], [7.601, 5.665, 6.147], [6.919, 4.729, 8.901], [8.745, 0.047, 11.423], [4.492, 8.747, 12.314], [7.612, 5.646, 7.769], [5.76, 5.602, 9.697], [9.173, 5.46, 5.7], [7.359, 0.657, 11.91], [2.057, 3.175, 7.688], [10.387, 9.056, 6.107], [0.774, 9.835, 10.105], [5.102, 0.3, 6.093], [0.667, 9.25, 15.26], [5.566, 8.991, 8.443], [0.853, 4.961, 10.255], [1.829, 8.693, 10.383], [8.072, 4.769, 11.421], [7.103, 7.134, 5.61], [3.809, 6.65, 10.877], [1.957, 2.213, 5.274], [8.367, 7.578, 12.492], [1.336, 4.87, 5.79], [5.851, 9.38, 9.988], [4.272, 8.353, 15.364], [9.458, 4.158, 12.03], [1.373, 7.478, 9.427], [2.817, 1.79, 9.708], [7.009, 4.135, 12.467], [3.544, 2.771, 18.479], [7.413, 2.161, 14.581], [2.881, 0.812, 18.215], [1.156, 7.26, 22.129], [0.212, 10.276, 18.963], [6.718, 10.32, 15.046], [8.156, 5.894, 23.605], [9.907, 4.595, 23.234], [4.659, 2.011, 22.132], [4.659, 5.892, 23.601], [5.4, 5.108, 17.162], [7.296, 7.599, 16.032], [2.948, 6.754, 15.48], [9.746, 5.81, 19.561], [6.405, 9.844, 23.231], [6.409, 4.598, 23.232], [0.491, 10.484, 14.264], [6.49, 0.853, 19.078], [6.405, 8.371, 21.839], [9.757, 3.965, 18.999], [1.156, 2.009, 22.133], [4.02, 4.801, 18.802], [1.155, 8.7, 23.654], [8.154, 0.642, 23.608], [2.005, 0.072, 19.744], [9.944, 1.962, 19.005], [9.904, 9.846, 23.232], [2.907, 3.121, 21.848], [9.907, 3.121, 21.846], [8.153, 8.701, 23.651], [4.66, 3.451, 23.658], [3.45, 6.475, 13.44], [2.603, 8.758, 19.019], [7.117, 5.859, 18.104], [1.023, 6.794, 19.805], [4.653, 0.642, 23.604], [9.907, 8.371, 21.842], [2.906, 8.372, 21.842], [7.541, 1.402, 17.3], [8.156, 7.259, 22.127], [6.402, 7.481, 19.278], [2.174, 6.804, 17.333], [4.656, 7.26, 22.127], [2.908, 4.595, 23.234], [1.249, 2.013, 19.988], [1.157, 5.89, 23.602], [9.836, 9.289, 16.189], [6.154, 8.533, 14.727], [9.736, 5.27, 15.372], [9.225, 6.972, 13.74], [0.801, 3.434, 15.949], [1.999, 2.459, 14.775], [8.157, 3.452, 23.658], [6.572, 9.381, 19.027], [9.904, 5.842, 21.646], [4.81, 2.344, 14.391], [8.157, 2.009, 22.134], [1.998, 3.503, 17.487], [1.156, 3.449, 23.662], [2.899, 0.593, 21.647], [8.248, 7.109, 20.042], [2.906, 5.844, 21.648], [9.902, 0.593, 21.649], [3.045, 6.559, 19.173], [4.656, 8.7, 23.655], [6.404, 0.594, 21.648], [5.934, 1.614, 15.93], [4.843, 1.87, 19.86], [1.153, 0.641, 23.606], [6.408, 5.844, 21.644], [6.409, 3.122, 21.845], [2.905, 9.847, 23.232], [9.945, 0.993, 12.062], [10.202, 1.992, 17.011], [0.747, 1.577, 13.198], [3.298, 3.836, 13.818], [6.891, 7.795, 13.085], [8.155, 1.703, 19.904], [3.803, 9.36, 17.31], [1.885, 9.324, 16.322], [4.627, 7.339, 20.12], [5.201, 0.388, 17.327], [8.328, 3.959, 14.238], [5.087, 3.069, 17.214], [8.949, 0.852, 15.649], [4.826, 7.101, 17.716], [9.642, 6.716, 17.716], [9.978, 2.56, 14.454], [4.185, 5.204, 15.59], [6.051, 2.115, 12.642], [0.548, 8.391, 17.942], [2.249, 1.041, 12.241], [8.221, 6.185, 16.576]]}, "run_times": ["melt and quench of 2 cells with the learned potential PET-MAD, 64 runs (165 atoms): 2,186 to 5,502 s each on 4 vCPUs (AMD EPYC, Intel Xeon).", "r²SCAN relaxation, 128 runs (165 atoms): 105 to 862 s each on 16 vCPUs (AMD EPYC, Intel Xeon).", "HSE06 single point, 4 runs (165 atoms): 472 to 562 s each on 16 vCPUs (AMD EPYC)."]}